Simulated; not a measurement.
{"formula": "LaAu2Ga3", "space_group": "C2/m", "property": "plasma frequency and Fermi velocity", "method": {"name": "r²SCAN", "program": "The DFT code and BoltzTraP2 26.3.1", "known_error": "In our tests on 28 metals, its plasma frequencies missed the measured ones by 13% in the median and were mostly too high, most of all in the magnets Fe and FeSn, at 1.7 and 2.6 times the measured."}, "notes": ["BoltzTraP2 interpolated the bands from 5561 irreducible k-points. The sums over the Fermi surface are at 300 K, without spin–orbit coupling. The plasma frequency is Drude's, unscreened. All electrons are taken to have one mean free path λ, which isn't calculated. Correlations that make electrons heavier are left out."], "caution": "The crystal's structure or ground state is in some doubt; see the notes after the results.", "structure": {"cell": {"a": 15.771, "b": 4.431, "c": 7.746, "beta": 113.2}, "sites": [["La", "4i", 0.1469, 0, 0.0977], ["Au", "4i", 0.175, 0, 0.6433], ["Au", "4i", 0.4824, 0, 0.8101], ["Ga", "4i", 0.0074, 0, 0.3447], ["Ga", "4i", 0.3194, 0, 0.5504], ["Ga", "4i", 0.3583, 0, 0.2118]], "relaxed_in": "r²SCAN", "starting_structure": "a calculated one from the Alexandria database"}, "values": {"plasma_frequency_eV": 3.91, "rms_fermi_velocity_1e5_m_per_s": 5.26, "resistivity_times_mean_free_path_1e-16_ohm_m2": 18.2, "lowest_plasma_frequency_eV": 3.09, "highest_plasma_frequency_eV": 4.67, "resistivity_times_mean_free_path_along_best_axis_1e-16_ohm_m2": 13.7, "resistivity_times_mean_free_path_along_worst_axis_1e-16_ohm_m2": 26.1}, "ground_state": {"method": "r²SCAN", "program": "dft", "energy_above_hull_meV_per_atom": 84, "magnetic_order": "none"}, "notes_on_the_results": {"notes": ["The plasma frequency is 4.67 eV along b, 3.82 at 9° from the normal to the bc plane and 3.09 at 9° from c, with a root mean square of 3.91. On their own k-mesh, these sums have 0.44 states per eV and atom at the Fermi level.", "The resistivity times λ is 13.7 × 10⁻¹⁶ Ω m² along b, 18.6 at 7° from the normal to the bc plane and 26.1 at 7° from c, with a harmonic mean of 18.2.", "The remaining notes are on the crystal's structure and ground state.", "The crystal's relaxation moved far from the starting structure."]}, "run_times": {"this_property": ["r²SCAN single point with band energies, 13 runs (12 atoms, 200 k-points): from 13 s (bands at 262 k-points) to 93 s (bands at 1,391 k-points) on 16 vCPUs, summing to 10 min.", "BoltzTraP2, band interpolation and Boltzmann transport, 4 runs (12 atoms, 7 bands): from 3 s (95 irreducible k-points) to 16 s (1,897 irreducible k-points) on 4 vCPUs (AMD EPYC), summing to 27 s.", "BoltzTraP2, band interpolation and Boltzmann transport (12 atoms, 7 bands, 5,561 irreducible k-points): 97 s on 32 vCPUs (AMD EPYC).", "Together these used 3.7 vCPU-hours."]}}